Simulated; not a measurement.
{"formula": "CoPtO2", "space_group": "R-3m", "property": "barrier to an atom's migration", "of": {"atom": "O", "mechanism": "vacancy", "path": "the easiest"}, "method": {"name": "r²SCAN+U (U = 2.3 eV on Co) in a supercell, on paths from nudged elastic bands in the learned potential PET-MAD", "program": "The DFT code, with UPET 0.3.1 and ASE 3.30 for the paths"}, "notes": ["The barrier is the least energy, above the lowest form of one isolated vacancy, at which the hops that were found join into an endless path. The energy to make the vacancy, its binding to other defects, and zero-point motion are left out.", "The supercell has 64 atoms and repeats every 8.8 Å, with the crystal's lattice held. The vacancy is neutral, since the crystal comes out as a metal. If the real one has a gap, its vacancy may be charged, and have another barrier.", "The potential's own values and the size corrections come from structures that the learned potential PET-MAD relaxed and DFT didn't. The potential was trained on r²SCAN.", "Each energy has its own size correction, for the strain between the defect and its periodic copies, which the potential finds in a cell of 256 atoms.", "Fixed settings of the search for hops, unless a run says otherwise: BFGS relaxes the defect's forms to 0.015 eV/Å or for 150 steps, whichever comes first. A band starts with 5 to 9 images between its ends, and has springs of 1 eV/Å² and the improved tangent. FIRE moves it to 0.3 eV/Å or for 25 steps, and then, with its top image climbing and looser limits for the others, to 0.04 eV/Å or for 80 steps. A band that passes a resting place is split there. A top image that hasn't settled is then moved on its own, by BFGS. A hop is given up if its ends relax to other places, if over 0.12 eV/Å is left on its top image, or if an atom jumps over 2.2 Å between images. In a larger cell BFGS relaxes each form and saddle to 0.01 eV/Å or for 110 steps, with a saddle kept from moving along its band. Any band still running 120 minutes into the search is stopped, and so is any relaxation at 180 minutes.", "Fixed settings of DFT's correction of a hop: it takes up to 10 quasi-Newton steps, which start from the potential's force constants and move no atom over 0.2 Å. They end once the next is predicted to change the energy by under 0.02 eV, or 0.06 after the last that is allowed, and that change is added. A saddle whose first forces reach 0.15 eV/Å (rms) is also tested by a step off it.", "The values leave out spin–orbit coupling."], "caution": "Some of these results are doubtful; see the notes after them.", "structure": {"cell": {"a": 2.825, "c": 17.808}, "sites": [["Co", "3a", 0, 0, 0], ["Pt", "3b", 0, 0, 0.5], ["O", "6c", 0, 0, 0.3879]], "relaxed_in": "r²SCAN+U (U = 2.3 eV on Co)", "starting_structure": "a calculated one from the Materials Project"}, "values": {"barrier_eV": 4.57, "path_crosses_the_crystal": "in the ab plane", "hops_calculated_in_DFT": [{"between": "two O sites", "length_Å": 2.83, "direction": "along a", "saddle_above_the_lowest_form_eV": 4.57}], "neighbours_of_the_moving_atom": {"at_the_limiting_saddle": "1 Co at 1.78 Å and 2 Pt at 1.97 to 2.14 Å", "nearest_other_atom_there": "Co at 2.39 Å", "nearest_Co_there_had_they_not_moved": "1.71 Å", "nearest_Co_when_it_is_on_its_lattice_site": "3 at 1.90 Å"}, "size_correction_in_the_barrier_eV": -0.01, "by_the_learned_potential_alone": {"barrier_eV": 3.67, "energies_along_the_limiting_hop_without_size_correction_eV": [0.0, 1.12, 2.86, 3.68, 2.78, 1.05, 0.0], "limiting_hop_bows_by_Å": 0.5}}, "ground_state": {"method": "r²SCAN+U", "program": "dft", "energy_above_hull_meV_per_atom": 0, "magnetic_order": "none"}, "notes_on_the_results": {"notes": ["On the potential's vacancy and saddle, r²SCAN+U found forces of 0.20 eV/Å (rms). Relaxing them in r²SCAN+U moved atoms by up to 0.31 Å. That took 1 step for the vacancy and 6 steps for the saddle.", "Joining hops into one network in all three directions takes 6.35 eV, by a calculation that rests partly on structures which only the potential relaxed.", "The potential's own barrier is rough, as any over 3 eV is, since a potential learns few cells that are so squeezed.", "In the supercell the potential has 3.68 eV for the saddle that limits its own easiest path, and on the same structures, with no atom moved, a second potential, PET-OMat, has 3.14 eV.", "The search follows a limited number of forms and hops, and can miss a lower path. Of 5 candidate hops, 4 were followed to a saddle.", "The remaining notes are on the crystal's structure and ground state.", "The crystal comes out as a metal with its U, which suits insulators: a U favours moments, and an order of charges or orbitals that would open a gap can be missed."]}, "run_times": {"this_property": ["The learned potential PET-MAD, relaxations and nudged elastic bands for a vacancy's hops (63 atoms, at least 4 paths, minima and saddles relaxed again with 255 atoms): 6.7 min on 16 vCPUs (AMD EPYC).", "The learned potential PET-MAD, finite-difference Hessian to precondition DFT's steps, 2 runs (63 atoms): 42 to 47 s each on 4 vCPUs (AMD EPYC).", "r²SCAN+U single point, 2 runs (63 atoms, 108 k-points): 2.2 to 2.8 min each on 16 vCPUs (AMD EPYC).", "r²SCAN+U single point, 8 runs (63 atoms, 108 k-points): 4.1 to 14 min each on 32 vCPUs, summing to 85 min.", "Together these used 49 vCPU-hours."]}}